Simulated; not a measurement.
{"property": "hyperfine couplings of a paramagnetic defect, as ESR and ENDOR would see them", "host": "α-quartz SiO₂", "formula": "SiO2", "defect": "Al on a site of Si next to Zr on a site of Si", "symbol": "Al_Si–Zr_Si", "charge": 0, "spin_S": "1/2", "method": "Every coupling is calculated by DFT, and not measured, in the plane-wave PAW program VASP 6.6.1 (a patched build), with the tensors as in Szász, Hornos, Marsman and Gali (Phys. Rev. B 88, 075202). Each is under its method's name: the screened hybrid HSE06; DD-PBE0, an unscreened hybrid with a share of 1/ε∞ = 0.417 of exact exchange (with ε∞ from r²SCAN in our DFT code); the meta-GGA r²SCAN; or the GGA PBEsol. With less exact exchange a trapped carrier tends to spread further. The cell has 144 sites, on r²SCAN's lattice from our DFT code, with the Γ point alone, a cutoff of 400 eV and the PAW files Al_GW, O, Si_GW and Zr_sv_GW. The starting structure and the spin came from an earlier search over sites, shapes and spins, in r²SCAN and HSE06 in our DFT code. HSE06 relaxed it at that spin, aiming at forces under 0.05 eV/Å. Each method was then made self-consistent at that one structure and spin, from HSE06's orbitals. The contact term includes VASP's perturbative term for the core's polarisation at O, which VASP finds with a GGA's potential in every method. It leaves out the frozen core's polarisation at Al, Si and Zr. The calculation is scalar-relativistic, with no spin–orbit coupling, and so has no g shift and no orbital term. It has no vibrations either. Nuclear spins, moments and abundances are from EasySpin's table, after Stone (IAEA INDC(NDS)-0658 and 0650).", "lab_check": "For nuclei other than transition-metal guests' own, the method passed its check against 73 measured couplings of 45 centres: HSE06's median error in a coupling's size was 7%, with 65 within 30%. DD-PBE0's was 7%, r²SCAN's 10% and PBEsol's 19%. HSE06's median error in 16 measured quadrupole couplings' sizes was 8%, and 58 of 71 centres had the point group of their source's model. Signs weren't checked, and many of the measured values were read from abstracts or from others' tables. Another 8 measured centres have no finished calculation.", "known_error": "In tests in HSE06 on a few centres, the largest coupling of the atom with the most spin changed by up to 7% in a cell twice as large (5 centres, in SiC, AlN, Si₃N₄ and HfO₂), by up to 3% with a higher cutoff and finer grids (9 centres), and by under 1% when relaxed further (10). In the first two of those tests, weaker couplings changed by up to 11% and 6%. All of those were at the Γ point. For five more centres in smaller cells of InGaZnO₄, In₂O₃ and ZnO, three of them at a mean-value point, the higher cutoff and finer grids changed none by over 4%. In narrower gaps the spin reaches further, and the errors are larger: for Se⁺ in Si, in PBEsol, 512 sites on a mesh changed the nearest Si's coupling by about 20%, and a weaker one by over a factor of two. Each PAW file was tested on a few small radicals or free ions, against all-electron X2C in PySCF in the same functional, with the coupling's operator by our own code. Each isotope below has VASP's error in a for the worst test with s-like spin, and for the worst with pure p or d spin, whose a comes from polarisation alone, where there was such a test. Those errors are percentages of the all-electron HSE06 value, and a positive one lies on the side away from zero. With p or d spin, much of r²SCAN's and PBEsol's difference from HSE06 in a is this error in the core's treatment, so b and the atoms' spins compare the functionals more fairly. The field gradients weren't tested in that way. Quadrupole couplings of B, Zn, Ga, Ge and In may be somewhat off. Searching 61 defects again, with three times the random moves, found a lower state at 7 of their 183 stable charges (4%).", "definitions": "Couplings are for H = S·A·I, with the state's whole spin S, and include the sign of the isotope's magnetic moment. The isotropic part a is the contact term. The axial part b is half of the dipolar principal value of largest size, so an axial tensor has a + 2b along its axis and a − b across it. At g = 2, 28.0 MHz splits a line by 1 mT. Vzz is the electric field gradient's principal value of largest size, and η is |Vxx − Vyy|/|Vzz|. In the methods other than HSE06, b and Vzz are from the principal values whose axes lie nearest to HSE06's. An atom's spin is the net spin, in electrons, of all the space that is nearer to it than to any other atom, so a vacancy's is shared among its neighbours. The parts by angular momentum are those within its PAW sphere, which misses much of a diffuse orbital and can take in some of a neighbour's. Places are in Å from the defect's middle. They and the axes are in the Cartesian frame of the primitive cell below. A small v is a vacancy.", "notes": ["DD-PBE0 gathers the spin more tightly, and has a force of 0.8 eV/Å at this structure. In a host that screens so weakly HSE06 can still spread a hole too far.", "The quadrupole coupling of Al may be somewhat too small, through its PAW file.", "A small a of Zr is rough, and wasn't used in finding the point group. The couplings were calculated with VASP's fine grid doubled. "], "structure_in_HSE06": {"in_words": "One Al lies 0.49 Å from a 4-fold site of Si, with 4 O at 1.69 to 1.80 Å. One Zr lies 0.30 Å from a 4-fold site of Si, with 4 O at 1.90 to 2.03 Å. Those two atoms are 3.35 Å apart.", "atoms_as_element_x_y_z_spin": ["Al -0.38 1.34 0.93 -0.01", "Zr 0.38 -1.34 -0.93 0.00", "O -0.91 2.71 0.10 0.02", "O 1.27 1.13 1.28 0.00", "O -1.32 0.51 2.12 0.23", "O -0.92 0.04 -0.19 0.71", "O -0.55 -2.77 -1.76 0.00", "O 1.58 -2.06 0.36 0.01", "O 1.51 -0.64 -2.31 0.00"]}, "spin_on_all_atoms_by_element": {"HSE06": {"Al": -0.01, "O": 1.02, "Si": 0.0, "Zr": 0.0}, "DD-PBE0": {"Al": -0.01, "O": 1.02, "Si": 0.0, "Zr": 0.0}, "r²SCAN": {"Al": -0.01, "O": 1.02, "Si": 0.0, "Zr": -0.01}, "PBEsol": {"Al": -0.01, "O": 1.01, "Si": 0.0, "Zr": 0.0}}, "isotopes": {"²⁷Al": {"I": "5/2", "γ/2π_MHz/T": 11.103, "Q_barn": 0.1466, "natural_abundance_percent": 100.0, "tests_on_radicals": {"with s-like spin": {"all_electron_a_in_HSE06_MHz": 640, "VASP's_error_percent": {"HSE06": -1, "r²SCAN": -5, "PBEsol": 0}}, "with pure p spin": {"all_electron_a_in_HSE06_MHz": -118, "VASP's_error_percent": {"HSE06": 4, "r²SCAN": 11, "PBEsol": -4}}, "VASP's_error_in_b_in_HSE06_percent": 0}}, "⁹¹Zr": {"I": "5/2", "γ/2π_MHz/T": -3.975, "Q_barn": -0.176, "natural_abundance_percent": 11.22, "tests_on_radicals": {"with pure d spin": {"all_electron_a_in_HSE06_MHz": 241, "VASP's_error_percent": {"HSE06": 16, "r²SCAN": 58}}, "with s-like spin": {"all_electron_a_in_HSE06_MHz": -255, "VASP's_error_percent": {"HSE06": -12, "r²SCAN": -9, "PBEsol": -10}}, "VASP's_error_in_b_in_HSE06_percent": 0}}, "¹⁷O": {"I": "5/2", "γ/2π_MHz/T": -5.774, "Q_barn": -0.0256, "natural_abundance_percent": 0.038, "tests_on_radicals": {"with s-like spin": {"all_electron_a_in_HSE06_MHz": -275, "VASP's_error_percent": {"HSE06": 3, "r²SCAN": 15, "PBEsol": 6}}, "with pure p spin": {"all_electron_a_in_HSE06_MHz": -58.8, "VASP's_error_percent": {"HSE06": 5, "r²SCAN": 69, "PBEsol": 19}}, "VASP's_error_in_b_in_HSE06_percent": 2}}, "²⁹Si": {"I": "1/2", "γ/2π_MHz/T": -8.465, "natural_abundance_percent": 4.6832, "tests_on_radicals": {"with s-like spin": {"all_electron_a_in_HSE06_MHz": -416, "VASP's_error_percent": {"HSE06": 1, "r²SCAN": -5, "PBEsol": 2}}, "with pure p spin": {"all_electron_a_in_HSE06_MHz": -145, "VASP's_error_percent": {"HSE06": 3, "r²SCAN": -15, "PBEsol": 8}}, "VASP's_error_in_b_in_HSE06_percent": -1}}}, "about_the_shells": "No symmetry was imposed on the runs. The approximate point group has those of the crystal's operations that keep the nearby atoms within 0.07 Å (0.2 Å in a flexible network, if its bonds match), and the main spins and their couplings within 15%, in HSE06 or on a mesh if one was run. Spins and tensors are averaged over it, since the supercell and its k-point often have less symmetry than the defect. Where they split like nuclei by more than that, the group found is too low. A shell is the nuclei of one element that lie about as far from the defect's middle and whose principal values match within about 5% of the largest, by symmetry or by chance. Its values are their mean, and its place, neighbours and axis are those of one of them. Only the defect's own atoms, those with the most spin and the most strongly coupled are given, and none that lies nearly as close to the defect's image in the next cell. The values are for one frozen structure, whose spin can be gathered on fewer atoms than ESR finds. A real centre that hops or tunnels between like distortions shows their average, and one on another of the host's sites may differ.", "approximate_point_group": "C1", "shells": [{"nucleus": "²⁷Al", "count": 1, "role": "the defect's own", "place_Å": "-0.38 1.34 0.93", "from_the_nearest_atom_with_the_most_spin_Å": 1.8, "neighbours": "4 O at 1.69 to 1.80 Å", "spin_on_each_atom": {"HSE06": -0.012, "DD-PBE0": -0.012, "r²SCAN": -0.012, "PBEsol": -0.009}, "spin_in_its_sphere_in_HSE06": {"s": -0.003, "p": -0.007, "d": -0.003}, "isotropic_a_MHz": {"HSE06": -27.8, "DD-PBE0": -28.2, "r²SCAN": -27.5, "PBEsol": -24.9}, "axial_b_MHz": {"HSE06": 0.77, "DD-PBE0": 1.05, "r²SCAN": 0.57, "PBEsol": 0.56}, "principal_values_in_HSE06_MHz": [-28.7, -28.4, -26.2], "axis_of_b_in_HSE06": "0.30 0.69 0.66", "quadrupole_coupling_eQVzz/h_MHz": {"HSE06": 15.0, "DD-PBE0": 15.9, "r²SCAN": 13.9, "PBEsol": 13.7}, "η_in_HSE06": 0.58}, {"nucleus": "⁹¹Zr", "count": 1, "role": "the defect's own", "place_Å": "0.38 -1.34 -0.93", "from_the_nearest_atom_with_the_most_spin_Å": 2.03, "neighbours": "4 O at 1.90 to 2.03 Å", "spin_on_each_atom": {"HSE06": -0.004, "DD-PBE0": -0.004, "r²SCAN": -0.007, "PBEsol": -0.003}, "spin_in_its_sphere_in_HSE06": {"s": -0.002, "p": 0.002, "d": -0.009, "f": 0.001}, "isotropic_a_MHz": {"HSE06": 12.0, "DD-PBE0": 15.1, "r²SCAN": 11.0, "PBEsol": 12.0}, "axial_b_MHz": {"HSE06": -5.89, "DD-PBE0": -5.78, "r²SCAN": -6.09, "PBEsol": -6.15}, "principal_values_in_HSE06_MHz": [18.1, 17.8, 0.27], "axis_of_b_in_HSE06": "-0.23 0.82 -0.53", "quadrupole_coupling_eQVzz/h_MHz": {"HSE06": -18.1, "DD-PBE0": -19.3, "r²SCAN": -17.8, "PBEsol": -16.4}, "η_in_HSE06": 0.74}, {"nucleus": "¹⁷O", "count": 1, "role": "the one with the most spin in HSE06", "place_Å": "-0.92 0.04 -0.19", "neighbours": "1 Al at 1.80 Å and 1 Zr at 2.03 Å", "spin_on_each_atom": {"HSE06": 0.714, "DD-PBE0": 0.828, "r²SCAN": 0.635, "PBEsol": 0.537}, "spin_in_its_sphere_in_HSE06": {"s": 0.01, "p": 0.571}, "isotropic_a_MHz": {"HSE06": -43.2, "DD-PBE0": -55.6, "r²SCAN": -75.4, "PBEsol": -22.2}, "core's_part_of_a_in_HSE06_MHz": 90.2, "axial_b_MHz": {"HSE06": -106, "DD-PBE0": -122, "r²SCAN": -95.3, "PBEsol": -78.3}, "principal_values_in_HSE06_MHz": [-256, 63.7, 62.7], "axis_of_b_in_HSE06": "-0.26 -0.40 0.88", "quadrupole_coupling_eQVzz/h_MHz": {"HSE06": -12.6, "DD-PBE0": -14.7, "r²SCAN": -11.1, "PBEsol": -8.95}, "η_in_HSE06": 0.14}, {"nucleus": "¹⁷O", "count": 1, "place_Å": "-1.32 0.51 2.12", "from_the_nearest_atom_with_the_most_spin_Å": 2.39, "neighbours": "1 Si at 1.61 Å and 1 Al at 1.73 Å", "spin_on_each_atom": {"HSE06": 0.235, "DD-PBE0": 0.149, "r²SCAN": 0.265, "PBEsol": 0.279}, "spin_in_its_sphere_in_HSE06": {"s": 0.006, "p": 0.206}, "isotropic_a_MHz": {"HSE06": -34.0, "DD-PBE0": -36.9, "r²SCAN": -43.8, "PBEsol": -19.7}, "core's_part_of_a_in_HSE06_MHz": 33.3, "axial_b_MHz": {"HSE06": -39.9, "DD-PBE0": -26.9, "r²SCAN": -44.0, "PBEsol": -44.2}, "principal_values_in_HSE06_MHz": [-114, 6.28, 5.64], "axis_of_b_in_HSE06": "0.08 0.52 0.85", "quadrupole_coupling_eQVzz/h_MHz": {"HSE06": 3.46, "DD-PBE0": 2.58, "r²SCAN": 3.62, "PBEsol": 3.71}, "η_in_HSE06": 0.66}, {"nucleus": "²⁹Si", "count": 1, "place_Å": "-2.85 0.66 2.62", "from_the_nearest_atom_with_the_most_spin_Å": 3.46, "neighbours": "4 O at 1.60 to 1.62 Å", "spin_on_each_atom": {"HSE06": -0.001, "DD-PBE0": -0.001, "r²SCAN": -0.002, "PBEsol": 0.0}, "spin_in_its_sphere_in_HSE06": {"s": -0.001, "p": -0.002, "d": 0.002}, "isotropic_a_MHz": {"HSE06": 11.7, "DD-PBE0": 7.84, "r²SCAN": 14.5, "PBEsol": 13.3}, "axial_b_MHz": {"HSE06": -0.76, "DD-PBE0": -0.58, "r²SCAN": -0.7, "PBEsol": -0.74}, "principal_values_in_HSE06_MHz": [12.7, 12.3, 10.2], "axis_of_b_in_HSE06": "0.98 -0.04 -0.20"}, {"nucleus": "¹⁷O", "count": 1, "place_Å": "-2.85 1.78 3.78", "from_the_nearest_atom_with_the_most_spin_Å": 4.75, "neighbours": "2 Si at 1.61 to 1.62 Å", "spin_on_each_atom": {"HSE06": 0.02, "DD-PBE0": 0.009, "r²SCAN": 0.033, "PBEsol": 0.044}, "spin_in_its_sphere_in_HSE06": {"p": 0.019}, "isotropic_a_MHz": {"HSE06": -0.24, "DD-PBE0": -0.5, "r²SCAN": -2.28, "PBEsol": -0.11}, "core's_part_of_a_in_HSE06_MHz": 3.15, "axial_b_MHz": {"HSE06": -3.84, "DD-PBE0": -1.88, "r²SCAN": -5.93, "PBEsol": -7.38}, "principal_values_in_HSE06_MHz": [-7.93, 3.64, 3.57], "axis_of_b_in_HSE06": "0.82 -0.38 -0.44", "quadrupole_coupling_eQVzz/h_MHz": {"HSE06": -5.07, "DD-PBE0": -5.29, "r²SCAN": -4.71, "PBEsol": -4.58}, "η_in_HSE06": 0.36}, {"nucleus": "²⁹Si", "count": 1, "place_Å": "-1.84 2.90 4.35", "from_the_nearest_atom_with_the_most_spin_Å": 5.45, "neighbours": "4 O at 1.60 to 1.62 Å", "spin_on_each_atom": {"HSE06": 0.0, "DD-PBE0": 0.0, "r²SCAN": 0.0, "PBEsol": 0.0}, "isotropic_a_MHz": {"HSE06": 0.61, "DD-PBE0": 0.33, "r²SCAN": 1.08, "PBEsol": 1.2}, "axial_b_MHz": {"HSE06": -0.21, "DD-PBE0": -0.15, "r²SCAN": -0.26, "PBEsol": -0.31}, "principal_values_in_HSE06_MHz": [0.84, 0.8, 0.19], "axis_of_b_in_HSE06": "-0.12 0.69 0.71"}, {"nucleus": "²⁹Si", "count": 1, "place_Å": "2.13 -3.49 0.85", "from_the_nearest_atom_with_the_most_spin_Å": 4.78, "neighbours": "4 O at 1.60 to 1.62 Å", "spin_on_each_atom": {"HSE06": 0.0, "DD-PBE0": 0.0, "r²SCAN": 0.0, "PBEsol": 0.0}, "isotropic_a_MHz": {"HSE06": 0.64, "DD-PBE0": 0.52, "r²SCAN": 1.02, "PBEsol": 1.13}, "axial_b_MHz": {"HSE06": -0.12, "DD-PBE0": -0.13, "r²SCAN": -0.12, "PBEsol": -0.12}, "principal_values_in_HSE06_MHz": [0.79, 0.74, 0.39], "axis_of_b_in_HSE06": "-0.63 0.77 -0.13"}], "agreement_between_methods": {"about": "Each is against HSE06. The overlap is 1 − Σ|s − s′|/Σ(|s| + |s′|) over all atoms, and is 1 where their spins are the same. The counts and the mean are over the shells above that have a principal value of 5 MHz or more in HSE06, and the mean is of the changes' sizes, in the principal value whose axis lies nearest to that of HSE06's largest.", "DD-PBE0": {"overlap_of_the_atoms'_spins": 0.89, "shells_with_the_same_sign_of_a": "6 of 6", "same_strongest_shell": true, "mean_change_in_the_largest_principal_value_percent": 22}, "r²SCAN": {"overlap_of_the_atoms'_spins": 0.92, "shells_with_the_same_sign_of_a": "6 of 6", "same_strongest_shell": true, "mean_change_in_the_largest_principal_value_percent": 21}, "PBEsol": {"overlap_of_the_atoms'_spins": 0.83, "shells_with_the_same_sign_of_a": "6 of 6", "same_strongest_shell": true, "mean_change_in_the_largest_principal_value_percent": 24}}, "host_crystal": {"space_group": "P3_221", "primitive_cell_Å": ["4.9192 0.0000 0.0000", "-2.4596 4.2602 0.0000", "0.0000 0.0000 5.4160"], "supercell_matrix": [[-2, 1, 0], [-2, -3, 0], [2, 1, 2]], "nearest_image_Å": 13}, "run_times": ["a rough start in PBEsol or PBEsol+U, an HSE06 relaxation, and the couplings in HSE06 and then in the three other methods, in VASP (144 atoms): 8,691 s on 16 vCPUs (Intel Xeon)."]}